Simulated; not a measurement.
{"formula": "WMoF6", "space_group": "R-3", "property": "dielectric response", "method": {"name": "r²SCAN+U (U = 3 eV on W and 2.7 eV on Mo) finite displacements for the vibrations and the Born charges, by forces and Berry phases, and HSE06 perturbation theory for the electronic permittivity, at 0 K, in its magnetic order", "program": "dft", "known_error": "In our tests of this method on magnetic insulators in which HSE06 gave a value, most of them with a U, the electronic permittivity was typically 5% from the measured one (12 crystals, whose mean errors reached 10%), and the static one typically 7% (15, many measured at room temperature, whose mean errors reached 21%), but no tested crystal had a moment on a 4d or 5d metal."}, "notes": ["Perturbation theory here doesn't take r²SCAN with spin, so the electronic permittivity is HSE06's, on the same structure.", "The indices and the reflectance, at normal incidence, hold well below the gap and above the vibrations, and the polarisability is by Clausius and Mossotti's relation. A single permittivity is a mean over directions, and the single index and the reflectance follow from the mean electronic permittivity. The principal indices are listed lowest first, and the birefringence is their spread.", "Tensors have x along a and y in the plane of a and b, and a Born tensor is that of the atom at its site's listed position, with a row for each direction of the field.", "The listed frequencies are harmonic, at Γ and transverse, with each degenerate set given once. Stability away from Γ wasn't calculated.", "The values leave out spin–orbit coupling.", "The remaining notes are on the crystal's structure and ground state.", "The gap in r²SCAN+U may be too narrow, but a U on Mo or W can also open a gap in a crystal that is really a metal.", "The magnetic orders were compared without spin–orbit coupling, which is strong on W, and can change which is lowest.", "r²SCAN+U can choose the wrong magnetic order, or give one to a crystal that really has none."], "structure": {"cell": {"a": 5.159, "c": 14.804}, "sites": [["W", "3a", 0, 0, 0], ["Mo", "3b", 0, 0, 0.5], ["F", "18f", -0.0006, 0.3571, 0.2493]], "relaxed_in": "r²SCAN+U (U = 3 eV on W and 2.7 eV on Mo)", "starting_structure": "a calculated one from the Alexandria database"}, "values": {"static_permittivity": 4.76, "electronic_permittivity": 2.75, "ionic_permittivity": 2.01, "refractive_index": 1.66, "principal_refractive_indices": [1.642, 1.642, 1.693], "birefringence": 0.051, "reflectance_below_the_gap": 0.061, "electronic_polarisability_Å3_per_formula_unit": 10.0, "static_permittivity_tensor": [[4.58, 0, 0], [0, 4.58, 0], [0, 0, 5.13]], "electronic_permittivity_tensor": [[2.7, 0, 0], [0, 2.7, 0], [0, 0, 2.87]], "born_charges_e": [{"site": "W", "mean": 3.4, "tensor": [[3.25, -0.39, 0], [0.39, 3.25, 0], [0, 0, 3.7]]}, {"site": "Mo", "mean": 3.59, "tensor": [[3.46, 0.43, 0], [-0.43, 3.46, 0], [0, 0, 3.85]]}, {"site": "F", "mean": -1.17, "tensor": [[-1.39, -0.47, 0.87], [-0.46, -0.84, 0.49], [0.83, 0.49, -1.26]]}], "infrared_active_frequencies_cm-1": [170, 188, 188, 215, 333, 339, 477, 483], "permittivity_that_each_adds": [0.12, 0.03, 0.02, 0.13, 0.15, 0.0, 0.96, 0.6], "other_optical_frequencies_cm-1": [117, 182, 248, 252, 532, 617], "highest_polar_longitudinal_frequency_cm-1": 619}, "ground_state": {"method": "r²SCAN+U", "program": "dft", "energy_above_hull_meV_per_atom": 0, "magnetic_order": "ferrimagnetic"}, "notes_on_the_results": {"notes": ["Of the 2.01 that the ions add to the mean permittivity, 0.96 comes from the vibration at 477 cm⁻¹ (kinetic energy 85% F and 11% Mo) and 0.60 from that at 483 cm⁻¹ (84% F and 12% Mo). The lowest vibration that adds 0.1 or more is at 170 cm⁻¹ (56% F, 27% W and 16% Mo), and adds 0.12. The polar vibrations' mean frequency, weighted by what each adds and taken over inverse squares, is 351 cm⁻¹.", "The lowest optical vibration's kinetic energy is 100% F, and the highest one's 100% F.", "The structure's symmetry forbids piezoelectricity.", "For comparison, the crystal was relaxed again and calculated wholly in PBEsol, with a U of 4.38 eV on Mo and 6.2 eV on W. Its volume there is 2.9% larger. Its gap on the k-mesh is then 4.40 eV. That gives a mean electronic permittivity of 2.62 and a static one of 4.55, with the lowest vibration at 109 cm⁻¹. That relaxation, and any run in PBEsol with phonons or Berry phases, count in this record's times, but not in its values."]}, "run_times": {"this_property": ["r²SCAN+U finite-difference Γ-point phonons with their ground state (8 atoms, 98 k-points, spin-polarised): 36 s on 16 vCPUs (AMD EPYC).", "r²SCAN+U single point with Berry-phase polarisation, 9 runs (8 atoms, 5×5×5 k-mesh, spin-polarised): 9 to 27 s each on 4 vCPUs (AMD EPYC), summing to 3.5 min.", "HSE06 single point (8 atoms, 25 k-points, spin-polarised): 8 s on 16 vCPUs (AMD EPYC).", "HSE06 DFPT permittivity and Born charges with their ground state (8 atoms, 25 k-points, further k-points of its own for the field's response, spin-polarised): 73 s on 16 vCPUs (AMD EPYC).", "PBEsol+U single point, 2 runs (8 atoms, spin-polarised): 6 s (98 k-points) and 12 s (7×7×7 k-mesh) on 4 vCPUs (AMD EPYC).", "PBEsol+U relaxation (8 atoms, 98 k-points, spin-polarised, 7 steps): 14 s on 4 vCPUs (AMD EPYC).", "PBEsol+U single point with band energies, 2 runs (8 atoms, 7×7×7 k-mesh, spin-polarised): 13 s (bands at 13 k-points) and 20 s (bands at 92 k-points) on 4 vCPUs (AMD EPYC).", "PBEsol+U DFPT Γ-point phonons, permittivity and Born charges with their ground state (8 atoms, 98 k-points, further k-points of its own for the field's response, spin-polarised): 22 s on 16 vCPUs (AMD EPYC).", "Together these used 55 vCPU-minutes."]}}